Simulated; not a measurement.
{"formula": "Hf3Co2", "space_group": "C2/m", "property": "relaxed structure and formation energy", "method": {"name": "r²SCAN", "program": "dft", "known_error": "On magnetic metals in our tests, it missed measured formation enthalpies by 0.08 eV per atom and volumes by 2% on average. Its competing phases and elements may have used any of our builds. Put on one zero, their energies agreed within 0.13 meV per atom in nine of ten, but about one magnetic run in fifty ended in another state."}, "notes": ["A learned potential took the relaxation's first steps, and DFT finished it. No distortion of lower symmetry was looked for, except any that an order of spins or orbitals brings, so the crystal may be unstable against one.", "The values with spin–orbit coupling rest on a further run, with no atom moved and the spins started along c. All the others leave it out.", "The hull is built from a list of measured and predicted phases of these elements, in the same method. Most of those were relaxed by a learned potential and then loosely by DFT, which in a few left the potential's cell as it was.", "In our tests the cohesive energies of 22 transition metals missed by 0.4 eV per atom on average, and a compound carries its elements' errors in proportion.", "The states at the Fermi level are averaged over about 0.1 eV.", "A label such as Hf1 counts that element's sites, in the structure's order.", "The formation energy is relative to hcp Hf and ferromagnetic fcc Co (lower in r²SCAN than its usual form).", "Our list of phases has no other structure of this formula, so none was compared.", "r²SCAN puts the magnetic metals Cr, Fe and Co too low in energy beside many of their compounds, so one that has been made can seem unstable, most of all where that element is among its competing phases. In our tests, the formation energies of CoSb, Co₂P, Zr₂Co, HfCo₂, FeGe, FeSi and Cr₃Si lay about 0.1 to 0.2 eV per atom above measured ones, but those of Pt's alloys with Cr or Fe (CrPt₃, FePt, FePt₃ and Fe₃Pt) lay about as far below.", "r²SCAN can give a metal moments that are too large, or that the real one lacks, and can choose the wrong order."], "values": {"formation_energy_eV_per_atom": -0.235, "energy_above_hull_meV_per_atom": 95, "cohesive_energy_eV_per_atom": 5.94, "band_gap_eV": 0.0, "states_at_fermi_level_per_eV_per_atom": 0.69, "unenhanced_sommerfeld_coefficient_mJ_per_K2_per_mol_of_atoms": 1.63, "density_g_per_cm3": 12.59, "volume_Å3_per_atom": 17.23, "magnetic_order": "ferrimagnetic", "kind_of_order_is_decided_in_this_method": true, "net_moment_μB_per_formula_unit": 0.29, "formation_energy_with_spin_orbit_eV_per_atom": -0.245, "band_gap_with_spin_orbit_eV": 0.0, "states_at_fermi_level_with_spin_orbit_per_eV_per_atom": 0.7, "dimensions_of_bonding": 3, "is_polar": false, "nearest_neighbours_Å": {"Hf–Co": 2.52}, "neighbours": {"Hf1": "3 Co (1 at 2.52 and 2 at 2.54 Å) and 10 Hf at 3.18 to 3.42 Å", "Hf2": "5 Co (2 at 2.61, 2 at 2.65 and 1 at 3.34 Å) and 10 Hf at 3.18 to 3.42 Å", "Hf3": "7 Co (6 at 2.69 and 1 at 2.82 Å) and 8 Hf at 3.18 to 3.42 Å", "Co1": "7 Hf (1 at 2.52, 2 at 2.65 and 4 at 2.69 Å) and 2 Co at 2.67 and 2.68 Å", "Co2": "8 Hf (7 at 2.54 to 2.82 and 1 at 3.34 Å) and 1 Co at 2.68 Å [2 more Co at 3.18 Å]"}, "lowest_mixture_of_other_formulas": [{"formula": "HfCo", "space_group": "Pm-3m", "share_of_atoms": 0.8, "formation_energy_eV_per_atom": -0.412, "structure_is_from": "the Materials Project"}, {"formula": "Hf", "share_of_atoms": 0.2}], "energy_above_that_mixture_meV_per_atom": 95}, "structure": {"cell": {"a": 12.753, "b": 3.178, "c": 8.848, "beta": 106.07}, "sites": [["Hf", "4i", 0.092, 0, 0.1643], ["Hf", "4i", 0.3503, 0, 0.1208], ["Hf", "4i", 0.3661, 0, 0.502], ["Co", "4i", 0.0309, 0, 0.6569], ["Co", "4i", 0.2498, 0, 0.73]], "relaxed_in": "r²SCAN", "before_relaxation": {"source": "a calculated one, made by putting other elements into a structure from the Materials Project or the Crystallography Open Database and relaxing it with the learned potential PET-OMat", "space_group": "C2/m", "cell": {"a": 12.602, "b": 3.264, "c": 8.747, "beta": 106.32}, "sites": [["Hf", "4i", 0.0924, 0, 0.1653], ["Hf", "4i", 0.3503, 0, 0.12], ["Hf", "4i", 0.3672, 0, 0.502], ["Co", "4i", 0.0328, 0, 0.6544], ["Co", "4i", 0.2503, 0, 0.732]]}}, "run_times": {"relaxation_and_ground_state": ["The learned potential PET-OMat, first guess at the structure, which DFT may not use (10 atoms): 8 s on 4 vCPUs (AMD EPYC).", "r²SCAN single point (10 atoms, 60 k-points, spin-polarised): 7.3 min on 4 vCPUs (AMD EPYC).", "r²SCAN relaxation, 3 runs (spin-polarised): from 61 s (10 atoms, 240 k-points, 7 steps) to 99 s (20 atoms, 320 k-points, 4 steps) on 16 vCPUs (AMD EPYC), summing to 4.2 min.", "r²SCAN single point (10 atoms, 225 k-points, light settings): 25 s on 4 vCPUs (AMD EPYC).", "r²SCAN single point, 34 runs (spin-polarised): from 15 s (10 atoms, 225 k-points, light settings) to 1.7 min (20 atoms, 120 k-points, light settings) on 16 vCPUs (AMD EPYC), summing to 28 min.", "r²SCAN single point with band energies (10 atoms, 640 k-points, bands at 389 k-points, spin-polarised): 85 s on 16 vCPUs (AMD EPYC).", "r²SCAN single point with density of states (10 atoms, 144 k-points, 1,152-point k-mesh for the density of states, spin-polarised): 28 s on 16 vCPUs (AMD EPYC).", "r²SCAN+SOC single point with density of states (10 atoms, 144 k-points, 1,152-point k-mesh for the density of states): 2.2 min on 16 vCPUs (AMD EPYC).", "Together these used 10 vCPU-hours."]}}